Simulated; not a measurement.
{"formula": "Ir2ZnB", "space_group": "Cmcm", "property": "electric field gradients and quadrupole couplings", "method": {"name": "r²SCAN", "program": "dft", "known_error": "These runs use's own PAW data, which differ from the ground state's."}, "notes": ["The gradients are for atoms at rest. Vzz is the tensor's principal value of largest size. A coupling is the size of eQVzz/h, for the isotope's tabulated quadrupole moment Q (Stone, IAEA, INDC(NDS)-0833, 2021).", "Spin–orbit coupling is left out, which can move the gradients at and beside Ir. In our tests it moved some heavy elements' by next to nothing, and Bi's in Bi₂Se₃ by over half."], "caution": "Some of these results are doubtful; see the notes after them.", "structure": {"cell": {"a": 2.879, "b": 11.888, "c": 5.687}, "sites": [["Ir", "8f", 0, 0.1469, 0.0016], ["Zn", "4c", 0, 0.5022, 0.25], ["B", "4c", 0, 0.2868, 0.25]], "relaxed_in": "r²SCAN", "starting_structure": "a calculated one from the Alexandria database"}, "values": {"sites": {"Ir": {"Vzz_1e21_V_per_m2": -11.5, "asymmetry": 0.79, "Vzz_axis": "along c", "isotope": "191Ir", "quadrupole_coupling_size_MHz": 227, "highest_NQR_line_MHz": 125}, "Zn": {"Vzz_1e21_V_per_m2": -0.72, "asymmetry": 0.08, "isotope": "67Zn", "quadrupole_coupling_size_MHz": 2.13, "highest_NQR_line_MHz": 0.64}, "B": {"Vzz_1e21_V_per_m2": -0.27, "asymmetry": 0.31, "isotope": "11B", "quadrupole_coupling_size_MHz": 0.268, "highest_NQR_line_MHz": 0.136}}}, "ground_state": {"method": "r²SCAN", "program": "dft", "energy_above_hull_meV_per_atom": 5, "magnetic_order": "none"}, "notes_on_the_results": {"notes": ["By Löwdin's projections in the DFT code, Ir's d orbitals hold 8.08 electrons, and dxy + dx²−y² − (dxz + dyz)/2 − dz² is +0.13, with z along the axis of Vzz. These counts move charge from anions to cations, so they compare only between sites with like neighbours, and to about 0.03 electron. A positive imbalance makes Vzz more positive, but uneven p orbitals, which aren't counted, often outweigh it.", "The gradient at Ir is less sure than the known error says.", "At Zn and B, a coarser mesh of k-points may change the gradient by up to a quarter, or by 0.04 × 10²¹ V/m² where it is small."]}, "run_times": {"this_property": ["r²SCAN single point with electric field gradients (8 atoms, 4,320 k-points): 67 s on 4 vCPUs (Intel Xeon).", "r²SCAN single point with electric field gradients on a coarser k-mesh as a check (8 atoms, 2,160 k-points): 51 s on 4 vCPUs (Intel Xeon).", "r²SCAN single point (8 atoms, 1,120 k-points): 27 s on 4 vCPUs (AMD EPYC).", "Together these used 9.7 vCPU-minutes."]}}